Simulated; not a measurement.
{"material": "A free film of monoclinic (P2₁/c) Hf0.5Zr0.5O2 with (-111) faces, 6 layers of cations thick, at its crystal's own lattice, with 2 × (H2O taken up) on each face of the cell, doped with 1 × (1 La for Hf and 1 interstitial H) in the cell", "series": ["A free film of monoclinic (P2₁/c) Hf0.5Zr0.5O2 with (-111) faces, 6 layers of cations thick, at its crystal's own lattice, with both faces ended alike, doped with 1 × (1 La for Hf and 1 interstitial H) in the cell. What changes is the ending.", "A free film of a compound in the phase monoclinic (P2₁/c) with (-111) faces, 6 layers of cations thick, at its crystal's own lattice, with 2 × (H2O taken up) on each face of the cell, doped with 1 × (1 La for the host's cation and 1 interstitial H) in the cell. What changes is the compound.", "A free film of monoclinic (P2₁/c) Hf0.5Zr0.5O2 with (-111) faces, 6 layers of cations thick, at its crystal's own lattice, with 2 × (H2O taken up) on each face of the cell, doped with 1 × (a dopant's neutral group) in the cell. What changes is the dopant.", "A free film of Hf0.5Zr0.5O2, 6 layers of cations thick, with 4 in each, at its crystal's own lattice, with 2 × (H2O taken up) on each face of the cell, doped with 1 × (1 La for Hf and 1 interstitial H) in the cell. What changes is the phase and its face."], "method": "Plane-wave PAW DFT in VASP 6.6.1, with static nuclei and a 600 eV cutoff, on a neutral periodic film of Zr12Hf11LaO52H9 with 14 Å of vacuum and a dipole correction. It was cut from the crystal's r²SCAN+rVV10 structure (indexed on a cell of 5.107, 5.209 and 5.268 Å at 90.0°, 99.2° and 90.0°), with a face of 6.726 × 7.295 Å at 63.6°. Hf and Zr fill alternate planes, which cross the film. Energies are on a 1×2 k-mesh that is shifted off Γ. Levels are on a 2×2 one with Γ, which can miss a band's edge, and so are HSE06's energies, as differences from r²SCAN+rVV10's. One-shot HSE06 is HSE06's energy and levels on r²SCAN+rVV10's orbitals, without self-consistency. There is no vibrational energy, substrate or electrode. The cell has 24 cation sites, 4 in each layer, so the dopants aren't dilute. At each depth the learned potential PET-MAD, with an electrostatic term of ours, searched their sites and surroundings, from the undoped film's r²SCAN+rVV10 structure. The dopants stay in the named layers of cations, or for an anion beside them, and anything that only balances their charge may lie about a layer further. The middle is only 2 layers under a face's, so it isn't the bulk. It is both central layers, which dopants may share, so the sign of the vacuum's step there can depend on which the search took. The faces' water and hydroxyls start as in the undoped film. Their protons may move, and their O may be replaced or taken, but they weren't otherwise searched again. A vacancy is the undoped film's site that ends empty, so one at an adsorbed water's or hydroxyl's place means that this has filled the vacancy in the lattice. A dopant may also take a Zr's place, and that Zr then takes a nearby Hf's in its layer. r²SCAN+rVV10 relaxed the lowest few, with every atom free and steps from PET-MAD, and the other functionals' values are single points on the lowest that keeps the phase, or failing that the lowest. For the solution energy the undoped film takes up 1 cation of hexagonal La2O3 and 0.5 H2O and gives off 1 cation of monoclinic HfO2, with molecules as free ones at 0 K. By our own mark, a doped film keeps its phase if the bonds of the half of its cations that lie furthest from the dopants are, as vectors, within 0.16 Å of the undoped film's on average.", "known_errors": ["r²SCAN+rVV10's segregation energies, against 4 estimated from annealed surfaces (Y in ZrO2 and Al2O3, Ca in MgO and Mg in Al2O3): 143% off on average (our mark is 50%), and 3 are too large in size; 4 of 4 have the right sign. This missed our marks. Their trends across dopants, and the solution energies, are unchecked.", "The crystals' ionisation energies in HSE06, one-shot or self-consistent, against 9 from photoemission on oxides and GaN: 7% off on average (our mark is 10%), and 3 are too large in size; the changes between them are 71% off (mark 50%), and 24 of 27 go the right way. This missed our marks.", "A search with twice the effort, from another seed, found a lower form, by over 0.05 eV a cell, in 3 of 35 of the dopants' depths that keep their phase. The largest gain was 1.05 eV a cell, or 70% of their mean solution energy.", "With hydrogen on the faces, the levels depend on which of several nearly tied arrangements is lowest. In 33 of our first 94 watered films with several forms, those within 0.1 eV of each other differed by over 0.5 eV in the vacuum's step, and by up to 1.9 eV, or 30% of an ionisation energy.", "In PBEsol, Quantum ESPRESSO's energies for each area differ from VASP's by 1.1% on average, in 82 of our bare films.", "On average over the 306 of our bare Hf0.5Zr0.5O2 films that had both, one-shot HSE06 differs from self-consistent HSE06 by 0.2% in the energy for each area, +0.05 eV (+0.6%) in the ionisation energy and +0.13 eV (+2.4%) in the gap.", "A dopant's own empty level may be further off. One-shot gaps are wider than self-consistent ones by 10% in TiO2, 32% in CeO2, and within 5% of them in our other compounds that had both.", "A doped film often has several nearly tied forms, and which is lowest can change the vacuum's step by 1 eV, or as much as its whole size."], "thickness_at_the_crystal's_density_nm": 1.89, "segregation_energy_eV_per_La": {"about": "The film's energy with the dopants there, over that with them in its middle.", "in the top layer": {"r²SCAN+rVV10": -1.47, "r²SCAN": -1.522, "PBEsol": -1.371, "LDA": -1.351, "one-shot HSE06": -1.578, "methods_agree_on_the_sign": "yes"}, "in the second layer": {"r²SCAN+rVV10": 0.01, "r²SCAN": -0.038, "PBEsol": -0.084, "LDA": -0.132, "one-shot HSE06": -0.146, "methods_agree_on_the_sign": "too close to tell"}}, "about_the_edges": "Against the vacuum beside each face. The film's own edges are its last filled and first empty levels, wherever in the film they lie.", "the_undoped_film's_own_edges_eV": {"r²SCAN+rVV10": {"top": {"ionisation_energy": 6.58, "electron_affinity": 2.27}, "bottom": {"ionisation_energy": 6.54, "electron_affinity": 2.23}, "gap": 4.31}, "one-shot HSE06": {"top": {"ionisation_energy": 7.31, "electron_affinity": 1.82}, "bottom": {"ionisation_energy": 7.27, "electron_affinity": 1.78}, "gap": 5.49}}, "about_the_sites": "Coordinations are Hoppe's effective ones, with their weighted bond lengths, and charges are Bader's.", "with_the_dopants": {"in the top layer": {"search": "PET-MAD relaxed 986 starts, of which 0 left the phase, and r²SCAN+rVV10 relaxed 3. Of PET-MAD's starts, 3 came from the forms that like dopants or hosts take. The others ended +0.03 and +0.04 eV from this one.", "r²SCAN+rVV10_change_in_the_bonds_far_from_them_A": 0.0, "that_change_in_each_layer_from_the_top_A": [0.36, 0.06, 0.02, 0.0, 0.0, 0.01], "solution_energy_eV_per_La": {"r²SCAN+rVV10": -0.695, "r²SCAN": -0.627, "PBEsol": -0.632, "LDA": -0.869, "one-shot HSE06": -0.571, "methods_agree_on_the_sign": "yes"}, "change_from_the_undoped_film_in_the_top's_vacuum_over_the_bottom's_eV": {"r²SCAN+rVV10": -0.22, "r²SCAN": -0.22, "PBEsol": -0.2, "LDA": -0.2}, "the_film's_own_edges_eV": {"r²SCAN+rVV10": {"top": {"ionisation_energy": 6.38, "electron_affinity": 2.05}, "bottom": {"ionisation_energy": 6.55, "electron_affinity": 2.23}, "gap": 4.32}, "one-shot HSE06": {"top": {"ionisation_energy": 7.11, "electron_affinity": 1.6}, "bottom": {"ionisation_energy": 7.29, "electron_affinity": 1.78}, "gap": 5.51}}, "r²SCAN+rVV10_sites": [{"what": "La", "depth_under_the_top_layer_A": -0.76, "coordination": 5.9, "bond_A": 2.437, "bader_charge_e": 2.21}, {"what": "H", "depth_under_the_top_layer_A": 1.45, "distances_to_those_before_A": [2.54]}]}, "in the second layer": {"search": "PET-MAD relaxed 860 starts, of which 0 left the phase, and r²SCAN+rVV10 relaxed 3. Of PET-MAD's starts, 2 came from the forms that like dopants or hosts take. The others ended +0.00 and +0.06 eV from this one.", "r²SCAN+rVV10_change_in_the_bonds_far_from_them_A": 0.02, "that_change_in_each_layer_from_the_top_A": [0.09, 0.22, 0.09, 0.02, 0.01, 0.01], "solution_energy_eV_per_La": {"r²SCAN+rVV10": 0.785, "r²SCAN": 0.858, "PBEsol": 0.656, "LDA": 0.35, "one-shot HSE06": 0.861, "methods_agree_on_the_sign": "yes"}, "change_from_the_undoped_film_in_the_top's_vacuum_over_the_bottom's_eV": {"r²SCAN+rVV10": 0.23, "r²SCAN": 0.23, "PBEsol": 0.23, "LDA": 0.23}, "the_film's_own_edges_eV": {"r²SCAN+rVV10": {"top": {"ionisation_energy": 6.69, "electron_affinity": 2.45}, "bottom": {"ionisation_energy": 6.43, "electron_affinity": 2.18}, "gap": 4.25}, "one-shot HSE06": {"top": {"ionisation_energy": 7.43, "electron_affinity": 1.99}, "bottom": {"ionisation_energy": 7.17, "electron_affinity": 1.72}, "gap": 5.44}}, "r²SCAN+rVV10_sites": [{"what": "La", "depth_under_the_top_layer_A": 3.5, "coordination": 6.7, "bond_A": 2.353, "bader_charge_e": 2.16}, {"what": "H", "depth_under_the_top_layer_A": 4.75, "distances_to_those_before_A": [3.21]}]}, "in the middle": {"search": "PET-MAD relaxed 620 starts, of which 0 left the phase, and r²SCAN+rVV10 relaxed 5. Of PET-MAD's starts, 4 came from the forms that like dopants or hosts take. The others ended +0.00, +0.02, +0.07 and +0.08 eV from this one.", "r²SCAN+rVV10_change_in_the_bonds_far_from_them_A": 0.05, "that_change_in_each_layer_from_the_top_A": [0.08, 0.15, 0.26, 0.08, 0.03, 0.02], "solution_energy_eV_per_La": {"r²SCAN+rVV10": 0.775, "r²SCAN": 0.895, "PBEsol": 0.739, "LDA": 0.482, "one-shot HSE06": 1.007, "methods_agree_on_the_sign": "yes"}, "change_from_the_undoped_film_in_the_top's_vacuum_over_the_bottom's_eV": {"r²SCAN+rVV10": -0.68, "r²SCAN": -0.69, "PBEsol": -0.63, "LDA": -0.63}, "the_film's_own_edges_eV": {"r²SCAN+rVV10": {"top": {"ionisation_energy": 5.98, "electron_affinity": 2.13}, "bottom": {"ionisation_energy": 6.62, "electron_affinity": 2.77}, "gap": 3.85}, "one-shot HSE06": {"top": {"ionisation_energy": 6.72, "electron_affinity": 1.67}, "bottom": {"ionisation_energy": 7.36, "electron_affinity": 2.31}, "gap": 5.05}}, "r²SCAN+rVV10_sites": [{"what": "La", "depth_under_the_top_layer_A": 6.31, "coordination": 6.7, "bond_A": 2.366, "bader_charge_e": 2.14}, {"what": "H", "depth_under_the_top_layer_A": 4.56, "distances_to_those_before_A": [3.84]}]}}, "r²SCAN+rVV10_structure_with_the_dopants_in_the_top_layer": {"cell_A": [[6.726, 0.0, 0.0], [3.239, 6.537, 0.0], [0.0, 0.0, 35.5]], "fractional_positions": {"H": "0.8274 0.5209 0.8025; 0.2348 0.3390 0.7879; 0.5944 0.6635 0.7869; 0.3808 0.0019 0.7650; 0.9215 0.1742 0.6810; 0.0029 0.5228 0.2199; 0.4913 0.1734 0.2040; 0.7454 0.0228 0.2033; 0.1872 0.1106 0.1975", "O": "0.6800 0.5309 0.8000; 0.1924 0.2596 0.7709; 0.4573 0.8613 0.7546; 0.8807 0.9261 0.7442; 0.3377 0.5222 0.7427; 0.8317 0.5322 0.7230; 0.0830 0.1274 0.7117; 0.5035 0.1603 0.6985; 0.0593 0.6841 0.6877; 0.4402 0.7756 0.6818; 0.8008 0.2340 0.6607; 0.1634 0.3393 0.6507; 0.7148 0.8669 0.6461; 0.4047 0.5078 0.6295; 0.1302 0.8895 0.6220; 0.8070 0.5389 0.6069; 0.3720 0.0587 0.6023; 0.7296 0.1727 0.5919; 0.1032 0.5911 0.5712; 0.4653 0.7123 0.5618; 0.0224 0.2372 0.5555; 0.7078 0.8818 0.5420; 0.4311 0.2578 0.5315; 0.1085 0.9080 0.5185; 0.6722 0.4292 0.5130; 0.0277 0.5491 0.5018; 0.4093 0.9556 0.4832; 0.7678 0.0809 0.4729; 0.3256 0.6047 0.4668; 0.0116 0.2497 0.4536; 0.7348 0.6256 0.4419; 0.4130 0.2755 0.4290; 0.9754 0.7979 0.4242; 0.3313 0.9168 0.4136; 0.7120 0.3261 0.3937; 0.0714 0.4498 0.3839; 0.6279 0.9730 0.3781; 0.3161 0.6171 0.3639; 0.0387 0.9938 0.3544; 0.7151 0.6449 0.3401; 0.2764 0.1678 0.3351; 0.6433 0.2733 0.3237; 0.0122 0.6971 0.3054; 0.3737 0.8241 0.2965; 0.9295 0.3479 0.2884; 0.6121 0.9850 0.2712; 0.3393 0.3674 0.2673; 0.0270 0.0037 0.2530; 0.5705 0.5437 0.2486; 0.9491 0.6535 0.2328; 0.2528 0.1771 0.2130; 0.6446 0.1668 0.2057", "La": "0.7188 0.2904 0.7434", "Hf": "0.2068 0.8182 0.7226; 0.5238 0.2006 0.6380; 0.4822 0.7498 0.6246; 0.8244 0.5737 0.5465; 0.7826 0.1234 0.5352; 0.1278 0.9405 0.4582; 0.0882 0.4900 0.4457; 0.4332 0.3084 0.3685; 0.3897 0.8613 0.3573; 0.7261 0.6808 0.2802; 0.6946 0.2329 0.2667", "Zr": "0.1717 0.3731 0.7143; 0.7060 0.8291 0.7071; 0.0477 0.6486 0.6280; 0.0112 0.2002 0.6148; 0.3528 0.0181 0.5395; 0.3092 0.5700 0.5273; 0.6544 0.3877 0.4502; 0.6121 0.9380 0.4387; 0.9568 0.7565 0.3621; 0.9167 0.3051 0.3491; 0.2519 0.1291 0.2714; 0.2188 0.6799 0.2636"}}, "run_times": ["a crystal's r²SCAN+rVV10 relaxation in VASP, with steps from PET-MAD, 2 runs (12 atoms): 255 to 473 s each on 16 vCPUs (AMD EPYC).", "a search of the faces with the learned potential PET-MAD, 4 runs (72 to 84 atoms): 281 to 829 s each on 16 vCPUs (AMD EPYC, Intel Xeon).", "a film's r²SCAN+rVV10 relaxation in VASP, with steps from PET-MAD, 15 runs (72 to 85 atoms): 932 to 2,346 s each on 16 vCPUs (AMD EPYC, Intel Xeon).", "a search of the dopants' sites with the learned potential PET-MAD, 16 runs (85 atoms): 248 to 1,900 s each on 32 vCPUs (AMD EPYC, Intel Xeon).", "a search of the dopants' sites with the learned potential PET-MAD, 3 runs (85 atoms): 87 to 99 s each on 8 vCPUs (AMD EPYC, Intel Xeon).", "a film's r²SCAN+rVV10 relaxation in VASP, with steps from PET-MAD, 2 runs (85 atoms): 573 to 2,211 s each on 32 vCPUs (AMD EPYC, Intel Xeon).", "a film's single points in VASP, in r²SCAN+rVV10, r²SCAN, PBEsol and the LDA, with Bader's charges by critic2, 4 runs (84 to 85 atoms): 1,800 to 3,262 s each on 16 vCPUs (AMD EPYC, Intel Xeon).", "a film's one-shot HSE06 single point in VASP, after one in r²SCAN+rVV10, 4 runs (84 to 85 atoms): 1,717 to 2,838 s each on 32 vCPUs (AMD EPYC, Intel Xeon).", "a crystal's single points in VASP, in r²SCAN+rVV10, r²SCAN, PBEsol and the LDA, with Bader's charges by critic2, 2 runs (5 to 12 atoms): 186 to 233 s each on 8 vCPUs (AMD EPYC).", "a crystal's one-shot HSE06 single point in VASP, after one in r²SCAN+rVV10, 3 runs (5 to 12 atoms): 135 to 269 s each on 8 vCPUs (AMD EPYC).", "a crystal's r²SCAN+rVV10 relaxation in VASP, with steps from PET-MAD (5 atoms): 461 s on 8 vCPUs (AMD EPYC).", "a crystal's single points in VASP, in r²SCAN+rVV10, r²SCAN, PBEsol and the LDA, with Bader's charges by critic2 (12 atoms): 176 s on 16 vCPUs (AMD EPYC).", "a molecule's r²SCAN+rVV10 relaxation in VASP, and its single points in the other functionals (3 atoms): 457 s on 16 vCPUs (AMD EPYC)."]}